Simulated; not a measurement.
{"formula": "Cu12Sb4S13", "space_group": "I-43m", "property": "the elastic constants, and the bulk, shear and Young's moduli", "method": {"name": "small strains, starting from the crystal as relaxed in BEEF-vdW", "program": "VASP 6.6.1", "run_in": "BEEF-vdW", "as_run": ["VASP strained the relaxed crystal, in BEEF-vdW."], "in_general": "The cell is strained slightly along each independent direction, its atoms are relaxed, and the elastic constants are read from the stresses, in the ground state's own method and magnetic order. The moduli are Hill's means for a dense polycrystal at 0 K. They say how a perfect crystal gives at first, and nothing of when it yields or breaks. Our DFT code, VASP or ABINIT gives the forces and stresses, and our own scripts fit the constants to them. Outside our DFT code they also relax the atoms, and they correct VASP's stress for its cutoff.", "caveats": ["The ground state's runs didn't search the filling of the open d or f shell, so a state of lower energy, perhaps with a gap, may have been missed."]}, "notes": ["VASP strained the relaxed crystal, in BEEF-vdW."], "caution": "Some of these results are doubtful; see the notes after them.", "values": {"bulk_modulus_in_GPa": 48, "shear_modulus_in_GPa": 13, "Young's_modulus_in_GPa": 36}, "structure": {"cell": {"a": 10.507}, "sites": [["Cu", "12d", 0.25, 0.5, 0], ["Cu", "12e", 0.2226, 0, 0], ["Sb", "8c", 0.2305, 0.2305, 0.2305], ["S", "2a", 0, 0, 0], ["S", "24g", 0.1163, 0.1163, 0.6355]], "relaxed_in": "BEEF-vdW", "starting_structure": "a measured one from the Crystallography Open Database"}, "notes_on_the_results": {"notes": ["Elastic constants in GPa (atoms relaxed under strains of about 2%): C₁₁ = 66.0, C₁₂ = 38.9, C₄₄ = 12.8.", "A polycrystal, by Hill's mean: bulk modulus 48.0 GPa, shear modulus 13.0 GPa, Young's modulus 35.9 GPa, Poisson's ratio 0.38.", "A strain moves atoms by up to 0.30 Å, so a constant may depend on the strain's size."]}, "run_times": {"this_calculation": ["The learned potential PET-OMat, finite-difference Hessian to precondition DFT's relaxation, 3 runs (29 atoms): 11 to 13 s each on 4 vCPUs (AMD EPYC), summing to 37 s.", "VASP, BEEF-vdW relaxation in a fixed cell for the elastic constants, 3 runs (29 atoms, 7×7×7 k-mesh, spin-polarised): from 16 min (2 steps) to 6.7 h (10 steps) on 32 vCPUs, summing to 13 h.", "VASP, BEEF-vdW single point for the elastic constants (29 atoms, 7×7×7 k-mesh, spin-polarised): 10 min on 32 vCPUs (AMD EPYC).", "Together these used 423 vCPU-hours."]}}